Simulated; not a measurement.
{"formula": "Li3UO4", "space_group": "I4/mmm", "property": "magnetic ordering temperature, exchange couplings and magnons", "method": {"name": "r²SCAN+U (U = 1 eV on uranium) fit to collinear orders' energies, with a classical Monte Carlo", "program": "The DFT code and UppASD 6.0.2", "known_error": "Our tests had too few crystals with such spins to give its error."}, "notes": ["These values belong to the calculated collinear order, which may well not be the real one, and another order would have others.", "The couplings are from the energies of collinear orders, with the relaxed crystal held. 18 runs were made, in cells of up to 32 atoms. The k-meshes have 30 to 75 points.", "The Curie–Weiss temperature is much rougher than an ordering temperature, and can have the wrong sign where couplings compete.", "With the same couplings, quantum spins S would have mean-field and Curie–Weiss temperatures (S + 1)/S times as large as these classical ones.", "With a U the couplings and magnons may still be too strong. Classical spins order too low, which can hide that in the temperature.", "The remaining notes are on the crystal's structure and ground state.", "The ground state's moments on uranium are the spins alone, without the orbital moments that spin–orbit coupling brings. The real moments on uranium, and their order, may be quite different, or they may vanish.", "In our tests on UO₂, CeO₂ and CeF₃, the gap in r²SCAN+U was about 1 to 3 eV too narrow (against the measured gaps in Chen and Kaltsoyannis, J. Phys. Chem. C 126, 11426, 2022; Lukens et al., Chemical Science, 2023; and Itoh et al., Journal of Luminescence, 2009).", "With spin–orbit coupling a gap in r²SCAN+U is usually too narrow, so it needn't be nearer the real one than the gap without.", "r²SCAN+U can choose the wrong magnetic order, or give one to a crystal that really has none."], "caution": "Some of these results are doubtful; see the notes after them.", "structure": {"cell": {"a": 4.473, "c": 8.368}, "sites": [["Li", "2a", 0, 0, 0], ["Li", "4d", 0, 0.5, 0.25], ["U", "2b", 0, 0, 0.5], ["O", "4c", 0, 0.5, 0], ["O", "4e", 0, 0, 0.2601]], "relaxed_in": "r²SCAN+U (U = 1 eV on uranium)", "starting_structure": "a calculated one from the Materials Project"}, "values": {"neel_temperature_K": null}, "ground_state": {"method": "r²SCAN+U", "program": "dft", "energy_above_hull_meV_per_atom": 0, "magnetic_order": "antiferromagnetic"}, "notes_on_the_results": {"notes": ["Because of the f moments of U, none of the figures below is given as a value.", "They are fitted to E = −Σ J e·e over pairs of unit vectors, so a positive J favours parallel spins. There are 6 couplings, out to 8.9 Å, which take in those of longer bonds. Of the couplings, 1 is too small to tell from none, and taken as none. The fit misses the energies by 0.00 meV per spin, where those energies span 5.2 meV per spin. The spins are U 1.0 μB, by the orders' net moments. Spin–orbit coupling is left out, and the functional describes the f moments of U badly, so what follows may be far from the truth.", "The chief couplings in meV, each with the first atom's number of such neighbours and how their spins lie: U–U −1.21 (4 at 4.47 Å, opposed), +0.10 (8 at 5.24 Å, half opposed), 0.00 (4 at 6.33 Å, parallel), 0.00 (2 at 8.37 Å, parallel), −0.02 (4 at 8.95 Å, parallel).", "All of one atom's couplings add up to: U +4.76 meV. In such a sum each counts as positive where it favours this order. In the model, parallel spins lie 4.5 meV per spin above this order, with the structure held.", "Cooled in UppASD, the model ends in a spiral or canted state, 0.01 meV per spin below this order. That gain is 0.2% of the cooled state's energy. In that state the U–U pairs at 5.24 Å that are opposed in this order have a mean cosine of 0.00, and the U–U pairs at 5.24 Å that are parallel in this order have a mean cosine of 0.00.", "In a classical Monte Carlo (UppASD) the cooled state orders at 8.0 K, against 18 K in mean field. That state isn't the collinear order that was calculated, but is nearly level with it and has no net moment either. In one direction its order has next to no stiffness, since its layers or chains are hardly coupled or since couplings cancel, and a lone layer or chain of such spins never quite orders. So the Monte Carlo's figure is only an estimate: the temperature at which the order spreads across the finite sample that was simulated, or across one of its layers. Whether and where the real crystal orders would depend on its anisotropy and on quantum fluctuations, which are left out. The Curie–Weiss temperature is −16 K."]}, "run_times": {"this_property": ["r²SCAN+U single point, 14 runs (spin-polarised): from 9 s (16 atoms, 75 k-points) to 64 s (32 atoms, 30 k-points) on 4 vCPUs, summing to 6.8 min.", "r²SCAN+U single point, 4 runs (32 atoms, spin-polarised): from 13 s (30 k-points) to 15 s (45 k-points) on 16 vCPUs (AMD EPYC), summing to 55 s.", "UppASD, classical Heisenberg Monte Carlo temperature scan with the model's ground state (2 spins and 22 couplings per cell, supercells of some thousands of spins): 34 s on 16 vCPUs (Intel Xeon).", "Together these used 51 vCPU-minutes."]}}